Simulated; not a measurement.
{"film": "amorphous InGaZnO₄ (cooled at 3 K/ps)", "defect": "one added H", "method": "Plane-wave PAW DFT in VASP 6.6.1, with the potentials In_d, Ga_d_GW, Zn, O and H, at 450 eV, in a periodic amorphous cell of about 72 metal atoms, made self-consistent at the one k-point (¼, ¼, ¼). Each run begins with a rough one in PBEsol, which in a charged cell gives a BRMIX warning, as it starts from neutral atoms. Every run is a single point at a structure that r²SCAN relaxed in our DFT code, in a cell that a learned potential had quenched. A defect's structure is a minimum from a search about one site. It needn't be the lowest there, nor its charge the stable one. The cell has one defect for about 100 O, and a uniform background cancels any charge. Its O are matched to the perfect film's by the least movement, which also names any vacant site, and a distance from the defect is from the nearest of that site and its H. r²SCAN and LAK are meta-GGAs, and HSE06 is a screened hybrid. A quadrupole coupling, as NMR sees it, is C_Q = eQV_zz/h, where V_zz is the largest principal value in size of the electric field gradient at the nucleus, with the atoms at rest and no spin. η is that tensor's asymmetry, from 0 to 1, and near 1 the sign of C_Q means little. Q is 2.85783 for ²H, −25.58 for ¹⁷O, 772 for ¹¹⁵In, 107 for ⁷¹Ga and 122 for ⁶⁷Zn, in mb (Pyykkö, Mol. Phys. 116, 1328, 2018), the last good to 8%. The cores are frozen, so their polarisation is left out. The atoms described are any H, any hydroxyl's O, the nearest metal to any H on metal and, where electrons are trapped, the nearby metal or pair of metals whose spheres gain most s electrons in r²SCAN. Beside an H, those must also match the metals that hold the electrons in our DFT code. If that leaves no O or no metal, the most changed one is added, which is that within 4 Å whose 1s level the defect moves most, up or down. In, Ga and Zn count as bonded to O within 2.65, 2.35 and 2.5 Å, and to H within 2.45, 2.2 and 2.25, and H to O within 1.3.", "film's_making": "The film is modelled by 8 cubic, periodic and stoichiometric cells of 168 atoms, with no surface and no hydrogen of their own. A learned potential cooled each from a melt, at 3 K/ps from 1,900 to 700 K, at no pressure. r²SCAN relaxed the cells to zero pressure, though a cube keeps a shear stress of about 1 GPa, and aged them: it put a vacancy (neutral, and +2) or a proton at each O, or a hydride beside each metal atom, relaxed, undid that and relaxed again, and kept any form that was over 0.04 eV lower with no O–O or metal–metal bond. A wider search can still find lower ones. A sputtered or ALD film isn't made so, and its structure may differ.", "known_errors": "Against PySCF's r²SCAN with all electrons in 11 small molecules, the gradients at In, Ga and Zn were on average 10 to 12% too small with the usual potentials, and 2 to 4% with semicore ones, which free the next s and p shells. With either they were about 4% too small at O, and 3% too large at H. In four cells of amorphous InGaZnO₄, semicore potentials raised In's by 10%, Ga's by 9% and Zn's by 4%. No value here is corrected for that. In five defects' cells with the usual potentials, a cutoff of 600 eV or four k-points moved an element's in r²SCAN by under 1% on average. No larger cell was tried, and no second code has repeated a film.", "lab_check": "Against seven measured couplings of Zn, Ga and O in crystalline oxides and hydroxides, r²SCAN's median miss was 20%, which misses our bar of 15%, LAK's 20% and HSE06's 18%. r²SCAN's were 20 to 26% too small at three Ga, 43% at the one Zn, and up to 17% too large at three O. With semicore potentials, which we tried afterwards, its median miss was 18%. We found none at In or H, or in a film.", "series": "Quadrupole couplings: added H atoms in amorphous InGaZnO₄ (cooled at 3 K/ps)", "cell": {"name": "cell 8, site 93", "atoms_with_no_defect": "In24 Ga24 Zn24 O96", "side_Å": 12.8, "film's_density_g/cm³": 5.88}, "charge": "−1", "hydrogen_is": "a hydroxyl", "atoms_within_4_Å_of_the_defect_or_described_below,_by_their_numbers_in_this_cell,_xyz_in_Å": "H 168: 0.00 0.00 0.00; O 123: 0.60 -0.69 0.32; O 104: -2.01 -0.54 -0.43; Zn 62: -0.85 -2.13 0.01; Zn 52: -1.37 0.61 -1.95; O 115: -1.12 1.17 1.95; In 15: 0.74 0.15 2.44; In 5: 2.54 -0.23 -0.66; O 116: -0.68 2.25 -1.19; O 93: 2.47 0.86 1.32; Ga 42: -2.71 0.36 1.24; Zn 49: -1.21 2.70 0.67; O 135: -0.71 -0.58 -3.21; O 108: 2.34 2.15 -1.43; Ga 45: 0.89 3.23 -1.07; O 131: 2.33 -0.36 -2.71; O 102: -0.43 -3.27 -1.54; O 141: -3.15 1.99 0.10; O 97: -1.24 -3.21 1.51; O 82: 0.81 3.60 0.80; O 83: 2.87 -2.41 -0.95; O 87: 0.05 -1.23 3.79; Zn 61: 2.34 2.84 1.54; In 13: -3.06 -2.19 2.27", "about_this_form": ["In r²SCAN this form's highest filled level lies over the conduction edge or within 0.3 eV of it, so in a larger cell the band may take its electrons.", "Its H is bonded as at charge +1, and metals nearby trap the two further electrons. Except in Ga-rich films with no In, such forms nearly always lie over their site's form at +1 in HSE06, even with the Fermi level at the conduction edge."], "nuclei": [{"nucleus": "²H of atom 168", "is": "a hydroxyl's H", "neighbours_(and_how_many_O_each_metal_has)": "nearest O at 0.975 and 2.13 Å; its O has Zn at 2.07 Å (4 O), In at 2.22 Å (6 O), In at 2.29 Å (6 O)", "C_Q_MHz": {"r²SCAN": 0.273, "LAK": 0.274, "HSE06": 0.275}, "η": {"r²SCAN": 0.01, "LAK": 0.01, "HSE06": 0.01}}, {"nucleus": "¹⁷O of atom 123", "is": "a hydroxyl's O", "neighbours_(and_how_many_O_each_metal_has)": "Zn at 2.07 Å (4 O), In at 2.22 Å (6 O), In at 2.29 Å (6 O); H at 0.975 Å", "from_the_defect_Å": 0.97, "in_the_perfect_film": "Zn at 1.88 Å (4 O), In at 2.09 Å (5 O), In at 2.09 Å (6 O)", "moved_from_there_Å": 0.06, "in_the_perfect_film_in_r²SCAN": {"C_Q_MHz": 5.16, "η": 0.52}, "C_Q_MHz": {"r²SCAN": -5.55, "LAK": -5.96, "HSE06": -5.48}, "η": {"r²SCAN": 0.35, "LAK": 0.32, "HSE06": 0.36}}, {"nucleus": "¹¹⁵In of atom 13", "is": "a metal with a share of the trapped electrons", "neighbours": "O at 2.16, 2.22, 2.24, 2.27 and 2.36 Å; nearest metal Ga at 2.76 Å", "from_the_defect_Å": 4.39, "in_the_perfect_film": "O at 2.09, 2.14, 2.16, 2.21, 2.22 and 2.22 Å; nearest metal Ga at 3.00 Å", "moved_from_there_Å": 0.4, "s_electrons_gained_in_r²SCAN": 0.1, "in_the_perfect_film_in_r²SCAN": {"C_Q_MHz": -156, "η": 0.85}, "C_Q_MHz": {"r²SCAN": 128, "LAK": 137, "HSE06": 143}, "η": {"r²SCAN": 0.59, "LAK": 0.77, "HSE06": 0.74}}, {"nucleus": "⁷¹Ga of atom 42", "is": "a metal with a share of the trapped electrons", "neighbours": "O at 1.93, 2.02, 2.04 and 2.09 Å; nearest metal In at 2.76 Å", "from_the_defect_Å": 3.01, "in_the_perfect_film": "O at 1.80, 1.83, 1.88 and 1.89 Å; nearest metal Zn at 2.72 Å", "moved_from_there_Å": 0.34, "s_electrons_gained_in_r²SCAN": 0.06, "in_the_perfect_film_in_r²SCAN": {"C_Q_MHz": -14.6, "η": 0.99}, "C_Q_MHz": {"r²SCAN": -14.0, "LAK": -15.9, "HSE06": -15.3}, "η": {"r²SCAN": 0.72, "LAK": 0.64, "HSE06": 0.68}}], "other_atoms_within_4_Å": {"columns": "the atom (and its neighbours), its distance from the defect in Å, C_Q in MHz in the perfect film in r²SCAN, the same here in r²SCAN, LAK and HSE06, and η here in r²SCAN", "rows": ["O 104 (GaZn3, was InGaZn2) 2.13 -2.64 1.63 1.57 1.61 0.76", "Zn 62 (4 O) 2.29 30.9 20.9 21.4 21.5 0.56", "Zn 52 (4 O) 2.46 -30.7 -23.0 -23.0 -23.6 0.75", "O 115 (InGaZn2, was InGaZn) 2.53 2.99 -2.00 -1.91 -2.20 0.62", "In 15 (6 O, was 5 O) 2.55 151 -178 -177 -188 0.54", "In 5 (6 O) 2.63 -244 206 204 216 0.51", "O 116 (GaZn2, was InGaZn2) 2.64 3.89 -3.68 -3.42 -3.85 0.74", "O 93 (In2GaZn) 2.93 -1.67 1.13 1.08 1.10 0.27", "Zn 49 (5 O) 3.04 16.7 -15.5 -15.6 -15.8 0.67", "O 135 (In2Zn) 3.34 4.24 4.78 4.43 5.00 0.35", "O 108 (InGaZn2) 3.48 -4.30 -4.19 -3.98 -4.34 0.36", "Ga 45 (4 O) 3.52 -18.9 -13.8 -13.9 -14.4 0.90", "O 131 (In2Zn2) 3.59 -2.55 -3.22 -2.97 -3.49 0.59", "O 102 (In2Zn2) 3.64 1.69 1.69 1.43 1.90 0.51", "O 141 (InGaZn2) 3.73 -3.80 -3.60 -3.46 -3.81 0.70", "O 97 (InGaZn) 3.76 4.06 4.63 4.28 4.74 0.85", "O 82 (GaZn3) 3.77 2.43 2.98 2.76 3.12 0.63", "O 83 (In2Ga) 3.87 5.71 5.65 5.38 5.82 0.08", "O 87 (InGaZn, was In2GaZn) 3.99 3.89 5.54 5.21 5.74 0.40", "Zn 61 (4 O) 3.99 21.4 -24.3 -24.5 -25.3 0.67"]}, "run_times": ["r²SCAN ground state, with core levels and field gradients, in VASP, 2 runs (168 to 169 atoms): 799 to 972 s each on 16 vCPUs (AMD EPYC).", "LAK ground state, with core levels and field gradients, in VASP (169 atoms): 969 s on 16 vCPUs (AMD EPYC).", "HSE06 ground state, with core levels and field gradients, in VASP (169 atoms): 2,839 s on 16 vCPUs (AMD EPYC)."]}